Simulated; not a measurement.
{"formula": "KVO3", "space_group": "Pbcm", "property": "relaxed structure and ground state", "method": {"name": "BLYP", "program": "dft", "in_general": "The crystal is relaxed with density functional theory in a plane-wave PAW code, using BLYP, a GGA functional, with spin. DFT starts from a learned potential's guess (PET-MAD or PET-OMat) where that lies near the starting structure, and from the starting structure too where the guess goes far. A few collinear magnetic orders are tried wherever a moment survives, and the relaxation keeps the starting symmetry unless such an order lowers it. All this is at 0 K, for perfectly ordered crystals, without zero-point energy, spin–orbit coupling, a Hubbard U or long-range dispersion forces."}, "structure": {"cell": {"a": 5.474, "b": 11.07, "c": 5.796}, "sites": [["K", "4d", 0.05, 0.1062, 0.25], ["V", "4d", 0.4912, 0.8374, 0.25], ["O", "4c", 0.4068, 0.25, 0], ["O", "4d", 0.1884, 0.8551, 0.25], ["O", "4d", 0.3687, 0.4696, 0.25]], "relaxed_in": "BLYP", "starting_structure": "a measured one from the Crystallography Open Database", "before_relaxation": {"space_group": "Pbcm", "cell": {"a": 5.176, "b": 10.794, "c": 5.68}, "sites": [["K", "4d", 0.0643, 0.1046, 0.25], ["V", "4d", 0.4765, 0.8383, 0.25], ["O", "4c", 0.4112, 0.25, 0], ["O", "4d", 0.1602, 0.8514, 0.25], ["O", "4d", 0.3893, 0.4759, 0.25]]}}, "values": {"volume_Å3_per_atom": 17.56, "density_g_per_cm3": 2.61, "formation_energy_eV_per_atom": -2.521, "band_gap_eV": 2.92, "least_direct_gap_eV": 2.94, "magnetic_order": "none"}, "measured": ["Measured at an unlisted temperature: a = 5.176 Å, b = 10.794 Å and c = 5.680 Å (Hawthorne and Calvo, Journal of Solid State Chemistry 22, 157, 1977; COD 1527491). The relaxed volume is 10.7% larger. In the measured cell, the relaxed fractional coordinates put every atom within 0.16 Å of its measured place."], "notes_on_the_results": {"notes": ["Relaxed KVO₃: space group Pbcm, 20 atoms in the primitive cell, 17.56 Å³ per atom, 2.61 g/cm³", "Neighbours: K has 10 O at 2.75 to 3.52 Å [2 more O at 4.13 Å]. V has 4 O (1 at 1.65, 1 at 1.67 and 2 at 1.83 Å) [VO₄ tetrahedron, uneven bonds, angles 105 to 111°]. O1 has 2 V at 1.83 Å (144° apart) and 2 K at 2.91 Å. O2 has 1 V at 1.67 Å and 4 K (1 at 2.88, 1 at 3.05 and 2 at 3.21 Å). O3 has 1 V at 1.65 Å and 4 K (1 at 2.75, 2 at 3.49 and 1 at 3.52 Å). The shortest V–V distance is 3.49 Å, K–V 3.59 Å and K–K 3.77 Å.", "Formation energy: −2.521 eV per atom, from bcc K (space group Im-3m), bcc V (space group Im-3m) and O₂ molecules.", "Magnetism: no moments survive from a start with parallel spins.", "Band gap (BLYP): 2.92 eV, indirect, from a point near k = (0.5, 0, 0.35) to the zone-boundary point k = (0.5, 0, 0). The least direct gap is 2.94 eV, at the zone-boundary point k = (0.5, 0, 0). Here k is in the reciprocal axes of the conventional cell."]}, "run_times": {"this_calculation": ["BLYP single point, 2 runs (20 atoms): 13 s (36 k-points, spin-polarised) and 14 s (120 k-points) on 4 vCPUs (AMD EPYC).", "BLYP relaxation (20 atoms, 36 k-points, 7 steps): 17 s on 4 vCPUs (AMD EPYC).", "BLYP single point with band energies (20 atoms, 24 k-points, bands at 57 k-points): 9 s on 16 vCPUs (Intel Xeon).", "BLYP single point with band energies, 2 runs (20 atoms, 24 k-points): 8 s (bands at 6 k-points) and 10 s (bands at 16 k-points) on 4 vCPUs (AMD EPYC).", "Together these used 6.5 vCPU-minutes."]}}